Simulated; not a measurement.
{"formula": "Ho2RhSi3", "space_group": "P6_3/mmc", "property": "electric field gradients and quadrupole couplings", "method": {"name": "r²SCAN", "program": "our DFT code", "known_error": "In our tests on 74 crystals, 83 quadrupole couplings of various elements lay typically 10% from the measured ones, and within 25% four times in five, though small ones can be far off."}, "notes": ["The gradients are for atoms at rest. Vzz is the tensor's principal value of largest size. A site's number counts its element's sites in the structure's order.", "In our tests on five metals of lanthanides with 4f in the core, each relaxed in both codes, our DFT code's and VASP's gradients at atoms other than the lanthanide and Pt differed by up to a quarter, and small ones and their asymmetries by more.", "The remaining notes are on the crystal's structure and ground state.", "A measured crystal that otherwise matches it is reported with a distortion to a lower symmetry, which the calculated one lacks.", "Ho is calculated as trivalent, with its 4f electrons held in the core, so their moment and levels are left out. Its PAW file is pslibrary's, regenerated with an added f projector that was set by agreement with VASP."], "caution": "Some of these results are doubtful; see the notes after them.", "structure": {"cell": {"a": 8.115, "c": 7.847}, "sites": [["Ho", "2b", 0, 0, 0.25], ["Ho", "6h", 0.4921, 0.9842, 0.25], ["Rh", "4f", "1/3", "2/3", 0.5311], ["Si", "12k", 0.167, 0.334, 0.5003]], "relaxed_in": "r²SCAN", "starting_structure": "a calculated one from the Materials Project"}, "values": {"sites": {"Ho1": {"Vzz_1e21_V_per_m2": null}, "Ho2": {"Vzz_1e21_V_per_m2": null}, "Rh": {"Vzz_1e21_V_per_m2": 10.2, "asymmetry": 0.0, "Vzz_axis": "along c"}, "Si": {"Vzz_1e21_V_per_m2": -1.95, "asymmetry": 0.37}}}, "ground_state": {"method": "r²SCAN", "program": "our DFT code", "energy_above_hull_meV_per_atom": 0, "magnetic_order_without_4f_moments": "none"}, "notes_on_the_results": {"notes": ["In 10²¹ V/m², Vzz comes out as +1.56 (asymmetry 0.00) at Ho1 and +12.0 (asymmetry 0.30) at Ho2. That isn't given as a value, since the 4f electrons are frozen as a round shell, which leaves out their own gradient.", "By Löwdin's projections, Rh's d orbitals hold 8.46 electrons, and dxy + dx²−y² − (dxz + dyz)/2 − dz² is −0.10, with z along the axis of Vzz. These counts move charge from anions to cations, so they compare only between sites with like neighbours, and to about 0.03 electron. A positive imbalance makes Vzz more positive, but uneven p orbitals, which aren't counted, often outweigh it.", "At Si, a coarser mesh of k-points may change the gradient by up to a quarter, or by 0.04 × 10²¹ V/m² where it is small."]}, "run_times": {"this_property": ["Our DFT code, r²SCAN single point with electric field gradients, 2 runs (24 atoms): 14 s (252 k-points) and 20 s (8×8×8 k-mesh) on 16 vCPUs (AMD EPYC).", "Our DFT code, r²SCAN single point (24 atoms, 252 k-points): 17 s on 16 vCPUs (AMD EPYC).", "Together these used 14 vCPU-minutes."]}}